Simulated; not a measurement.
{"formula": "FeNiRh2", "space_group": "P4/mmm", "property": "plasma frequency and Fermi velocity", "method": {"name": "r²SCAN", "program": "The DFT code and BoltzTraP2 26.3.1", "known_error": "In our tests on 28 metals, its plasma frequencies missed the measured ones by 13% in the median and were mostly too high, most of all in the magnets Fe and FeSn, at 1.7 and 2.6 times the measured."}, "notes": ["BoltzTraP2 interpolated the bands from 855 irreducible k-points. The sums over the Fermi surface are at 300 K, without spin–orbit coupling. The plasma frequency is Drude's, unscreened. All electrons are taken to have one mean free path λ, which isn't calculated. Correlations that make electrons heavier are left out.", "These are the figures of the magnetic order that is given, and can change much with that order.", "The remaining notes are on the crystal's structure and ground state.", "r²SCAN puts the magnetic metals Cr, Fe and Co too low in energy beside many of their compounds, so one that has been made can seem unstable, most of all where that element is among its competing phases.", "r²SCAN can give a metal moments that are too large, or that the real one lacks, and can choose the wrong order."], "caution": "The crystal's structure or ground state is in some doubt; see the notes after the results.", "structure": {"cell": {"a": 3.776, "c": 3.585}, "sites": [["Fe", "1a", 0, 0, 0], ["Ni", "1c", 0.5, 0.5, 0], ["Rh", "2e", 0, 0.5, 0.5]], "relaxed_in": "r²SCAN", "starting_structure": "a calculated one from the Alexandria database"}, "values": {"plasma_frequency_eV": 6.06, "rms_fermi_velocity_1e5_m_per_s": 4.34, "resistivity_times_mean_free_path_1e-16_ohm_m2": 6.9, "lowest_plasma_frequency_eV": 5.71, "highest_plasma_frequency_eV": 6.23, "resistivity_times_mean_free_path_along_best_axis_1e-16_ohm_m2": 6.55, "resistivity_times_mean_free_path_along_worst_axis_1e-16_ohm_m2": 7.73, "spin_polarisation_of_current_percent": 24}, "ground_state": {"method": "r²SCAN", "program": "dft", "energy_above_hull_meV_per_atom": 36, "magnetic_order": "ferromagnetic"}, "notes_on_the_results": {"notes": ["The plasma frequency is 6.23 eV in the ab plane and 5.71 along c, with a root mean square of 6.06.", "The resistivity times λ is 6.55 × 10⁻¹⁶ Ω m² in the ab plane and 7.73 along c, with a harmonic mean of 6.90.", "The mean plasma frequency is 4.78 eV for the majority spin and 3.73 eV for the minority spin, which add in squares. In these sums the two spins have 0.36 and 0.59 states per eV and atom, with root-mean-square velocities of 5.58 and 3.38 × 10⁵ m/s. With one relaxation time, the current's spin polarisation is 24%, in favour of the majority spin.", "The remaining notes are on the crystal's structure and ground state.", "The ground state leaves out spin–orbit coupling, which is strong on Rh, and can change or remove the moments, and with them the order and any gap."]}, "run_times": {"this_property": ["r²SCAN single point with band energies (4 atoms, 4,056 k-points, bands at 140 k-points, spin-polarised): 27 s on 4 vCPUs (AMD EPYC).", "r²SCAN single point with band energies, 4 runs (4 atoms, 4,056 k-points, spin-polarised): from 13 s (bands at 343 k-points) to 15 s (bands at 855 k-points) on 16 vCPUs (AMD EPYC), summing to 55 s.", "BoltzTraP2, band interpolation and Boltzmann transport, 3 runs (4 atoms, 17 bands): from 33 s (343 irreducible k-points) to 37 s (855 irreducible k-points) on 4 vCPUs (AMD EPYC), summing to 1.8 min.", "Together these used 23 vCPU-minutes."]}}